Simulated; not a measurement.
{"formula": "HfZr2Pd4As4", "space_group": "Pm", "property": "orbital make-up of the electronic states", "method": {"name": "r²SCAN, with Löwdin's projections of the states", "program": "our DFT code", "known_error": "In our tests on 61 crystals, our DFT code and VASP agreed within 0.05 eV on a centre and 1 point on a share nine times in ten, but another choice of orbitals often changes a share by 10 to 60% of itself, and typically moves a centre by 0.1 eV, or by 0.3 for an early metal's d and 0.7 for a metal's p."}, "notes": ["Our DFT code projects the states on free atoms' orbitals, made orthogonal by Löwdin's method, and our own script averages over energy, so counts and shares are approximate.", "A shell's centre is the mean energy of the middle 80% of its filled states, over all its element's atoms, and its marks are the means around their 10% and 90% points. Its count includes its share of the bonds, so a formally empty shell has one too.", "Energies are from the Fermi level, and states are counted down to −12 eV, or −17 for Hf 5d, Zr 4d, As 4s and As 4p. A shell may have gaps between its marks, so its centre is a mean and needn't be a level. Weight in a distant band can pull a mark far out, and the centre too.", "Densities of states are of both spins, and are converged to about 5%, except beside narrow peaks and in dips. Those at the Fermi level are averaged over about 0.1 eV, so beside a steep edge they take in its tail.", "The rest of the states lies in shells that aren't named, such as most elements' outer s, or in no orbital, as between the atoms. Most metals' empty p shells aren't projected on, so their neighbours' counts and shares take in part of that weight.", "These states are calculated without spin–orbit coupling, which would split Hf 5d."], "values": {"filled_shells": {"Hf 5d": {"electrons_per_atom": 3.0, "centre_eV": -3.2, "lower_mark_eV": null, "upper_mark_eV": -0.8}, "Zr 4d": {"electrons_per_atom": 3.0, "centre_eV": -2.97, "lower_mark_eV": -7.6, "upper_mark_eV": -0.8}, "Pd 4d": {"electrons_per_atom": 9.2, "centre_eV": -3.72, "lower_mark_eV": -5.6, "upper_mark_eV": -1.7}, "As 4s": {"electrons_per_atom": 1.5, "centre_eV": -12.02, "lower_mark_eV": -12.9, "upper_mark_eV": -7.2}, "As 4p": {"electrons_per_atom": 3.7, "centre_eV": -4.1, "lower_mark_eV": -6.3, "upper_mark_eV": -1.2}}, "states_at_the_fermi_level_per_eV_per_atom": 0.1, "mean_states_per_eV_per_atom_in_ranges_from_the_fermi_level": {"−1.5 to 0 eV": 0.47, "−0.3 to 0 eV": 0.12, "0 to 0.3 eV": 0.14, "0 to 1.5 eV": 0.49}, "shares_at_the_fermi_level_percent": {"Zr 4d": 32, "Pd 4d": 22, "As 4p": 22, "Hf 5d": 18, "As 4s": 1, "the rest": 5}, "states_at_the_fermi_level_per_eV_per_atom_of_its_element": {"Hf 5d": 0.19, "Zr 4d": 0.18, "Pd 4d": 0.062, "As 4s": 0.004, "As 4p": 0.059}}, "structure": {"cell": {"a": 6.624, "b": 3.918, "c": 7.692, "beta": 90.29}, "sites": [["Hf", "1a", 0, 0, 0], ["Zr", "1a", 0.4944, 0, 0.1327], ["Zr", "1b", 0.9215, 0.5, 0.6223], ["Pd", "1a", 0.0881, 0, 0.3727], ["Pd", "1a", 0.6015, 0, 0.7507], ["Pd", "1b", 0.3051, 0.5, 0.8722], ["Pd", "1b", 0.8208, 0.5, 0.2507], ["As", "1a", 0.2048, 0, 0.6858], ["As", "1a", 0.6832, 0, 0.4371], ["As", "1b", 0.2207, 0.5, 0.1952], ["As", "1b", 0.7124, 0.5, 0.9374]], "relaxed_in": "r²SCAN", "starting_structure": "a calculated one from the Open Quantum Materials Database"}, "ground_state": {"method": "r²SCAN", "program": "our DFT code", "energy_above_hull_meV_per_atom": 0, "magnetic_order": "none"}, "notes_on_the_results": {"notes": ["Part of Hf 5d lies far down, among the s bands, which pull its lower mark down to −8.3 eV, so that isn't given as a value.", "Within 1.5 eV of the Fermi level the density of states, per eV and atom and averaged over about 0.1 eV, is highest (0.81) at −0.90 eV. Within 1.5 eV of the Fermi level it is lowest (0.091) at −0.05 eV."]}, "run_times": {"this_property": ["Our DFT code, r²SCAN single point with density of states (11 atoms, 270 k-points, 1,530-point k-mesh for the density of states): 92 s on 16 vCPUs (AMD EPYC)."]}}